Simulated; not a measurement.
{"formula": "BaGe2P2", "space_group": "P4_2mc", "property": "spontaneous polarisation and its reversal", "method": {"name": "r²SCAN, with a search for a non-polar structure from which the Berry phase could be followed, at 0 K", "program": "The DFT code, with our own scripts for that search", "known_error": "The error of these figures isn't known, since our tests against measurement counted no such run."}, "notes": ["The search went on to far references, which take a large shear, or a shift of over 1.2 Å for some atom or 0.56 Å as a root mean square."], "structure": {"cell": {"a": 7.66, "c": 8.54}, "sites": [["Ba", "2a", 0, 0, 0], ["Ba", "2c", 0, 0.5, 0.0287], ["Ge", "4e", 0.1666, 0.5, 0.6174], ["Ge", "4e", 0.3321, 0.5, 0.369], ["P", "8f", 0.2349, 0.2503, 0.7588]], "relaxed_in": "r²SCAN", "starting_structure": "a measured one from the Crystallography Open Database"}, "values": {"spontaneous_polarisation_μC_per_cm2": null, "switching_barrier_upper_bound_meV_per_atom": null, "polar_well_depth_upper_bound_meV_per_atom": null, "ideal_switching_field_upper_bound_MV_per_cm": null}, "ground_state": {"method": "r²SCAN", "program": "dft", "energy_above_hull_meV_per_atom": 0, "magnetic_order": "none"}, "notes_on_the_results": {"notes": ["No polarisation or barrier is given. The reference is a non-polar structure halfway to the reversed crystal, but a point on the way to it couldn't be calculated. Each atom is taken straight to a nearby place of its kind in the reversed copy, so routes on which a group turns far, and most on which layers slide, aren't tried.", "Relaxed with its symmetry held, the reference has space group P4_2/mmc, and came out 114 meV per atom above the crystal.", "With its own axes and origin, it has a = 7.709 Å and c = 8.782 Å, with Ba at 2a (0, 0, 0), Ba at 2c (0, 0.5, 0), Ge at 8p (0.5, 0.1726, 0.1419) and P at 8n (0.2325, 0.2325, 0.25).", "The calculations for this reference didn't settle, so no depth is given for the polar well.", "A far one, in space group P4_2/mmc, lies 528 meV per atom above the crystal. It gives no polarisation, since it has no gap, or one under 0.15 eV, in r²SCAN (whose gaps are usually too narrow).", "The remaining notes are on the crystal's structure and ground state.", "At its size, the gap in r²SCAN is typically 20 to 40% too narrow, by our tests, and can be under half the real one."]}, "run_times": {"this_property": ["r²SCAN relaxation, 3 runs (20 atoms): from 13 s (36 k-points, 10 steps) to 15 s (5×5×5 k-mesh, 5 steps) on 16 vCPUs (AMD EPYC), summing to 42 s.", "r²SCAN single point (20 atoms, 5×5×5 k-mesh): 18 s on 4 vCPUs (AMD EPYC).", "r²SCAN single point (20 atoms, 150 k-points): 9 s on 16 vCPUs (AMD EPYC).", "r²SCAN single point with band energies (20 atoms, 48 k-points, bands at 46 k-points): 18 s on 16 vCPUs (AMD EPYC).", "r²SCAN single point with band energies (20 atoms, 48 k-points, bands at 12 k-points): 16 s on 4 vCPUs (AMD EPYC).", "r²SCAN single point with Berry-phase polarisation, 3 runs (20 atoms, 4×4×4 k-mesh): 81 s to 1.7 min each on 4 vCPUs (AMD EPYC), summing to 4.8 min.", "r²SCAN single point with Berry-phase polarisation, stopped by an error, 2 runs (20 atoms, 4×4×4 k-mesh): 24 to 26 s each on 16 vCPUs (AMD EPYC).", "Together these used 53 vCPU-minutes."]}}